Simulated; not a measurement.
{"formula": "C8H10FNO4", "space_group": "C2", "property": "relaxed structure and formation energy", "method": {"name": "r²SCAN+rVV10", "program": "dft", "known_error": "On molecular and organic crystals with hydrogen in our tests, none with a Hubbard U, it put 14 formation energies 0.1 eV per atom below their measured enthalpies, and made volumes 5% too small, on average. Its competing phases and elements may have used any of our builds. Put on one zero, their energies agreed within 0.13 meV per atom in nine of ten, but about one magnetic run in fifty ended in another state."}, "notes": ["The hull is built from a list of measured and predicted phases of these elements, in the same method. Most of those were relaxed by a learned potential and then loosely by DFT, which in a few left the potential's cell as it was.", "The formation energy leaves out zero-point energy, which matters with so much hydrogen, and in our tests those of compounds rich in N–H bonds lay 0.06 to 0.19 eV per atom below their measured enthalpies.", "The cohesive energy is relative to free atoms, and not to free molecules.", "An organic compound can lie far above the hull and still keep, since its bonds change only over high barriers.", "The groups are judged by their atoms' distances, and leave out bonds to metals.", "A label such as C1 counts that element's sites, in the structure's order.", "The formation energy is relative to graphite, H₂ molecules, O₂ molecules, N₂ molecules and F₂ molecules.", "Our list of phases has no other structure of this formula, so none was compared.", "In a crystal of molecules, the gap in r²SCAN+rVV10 was typically 35 to 45% narrower than by G₀W₀ in our tests."], "structure": {"cell": {"a": 19.746, "b": 5.695, "c": 7.283, "beta": 96.31}, "sites": [["C", "4c", 0.0085, 0, 0.2642], ["C", "4c", 0.0801, 0.9226, 0.2699], ["C", "4c", 0.089, 0.702, 0.1565], ["C", "4c", 0.0985, 0.6899, 0.362], ["C", "4c", 0.1574, 0.6722, 0.083], ["C", "4c", 0.1588, 0.4213, 0.0011], ["C", "4c", 0.1732, 0.6498, 0.4171], ["C", "4c", 0.2096, 0.7186, 0.2509], ["H", "4c", 0.0484, 0.2732, 0.7808], ["H", "4c", 0.0442, 0.6286, 0.0789], ["H", "4c", 0.0609, 0.6078, 0.4381], ["H", "4c", 0.118, 0.0605, 0.2714], ["H", "4c", 0.1237, 0.8362, 0.832], ["H", "4c", 0.1714, 1.0115, 0.9849], ["H", "4c", 0.1826, 0.4673, 0.4583], ["H", "4c", 0.2091, 0.8024, 0.8711], ["H", "4c", 0.221, 0.9062, 0.261], ["H", "4c", 0.2574, 0.6255, 0.2474], ["O", "4c", 0.0008, 0.2292, 0.2394], ["O", "4c", 0.0385, 0.863, 0.7243], ["O", "4c", 0.125, 0.3898, 0.8478], ["O", "4c", 0.1926, 0.2682, 0.0967], ["N", "4c", 0.1655, 0.8407, 0.9307], ["F", "4c", 0.1985, 0.7874, 0.5702]], "relaxed_in": "r²SCAN+rVV10", "before_relaxation": {"source": "a measured one from the Crystallography Open Database", "space_group": "C2", "cell": {"a": 20.065, "b": 5.741, "c": 7.394, "beta": 96.04}, "sites": [["C", "4c", 0.0085, 0, 0.2616], ["C", "4c", 0.0794, 0.9269, 0.2671], ["C", "4c", 0.0889, 0.705, 0.1563], ["C", "4c", 0.0973, 0.6944, 0.3605], ["C", "4c", 0.1566, 0.6726, 0.0857], ["C", "4c", 0.1584, 0.4235, 0.0039], ["C", "4c", 0.171, 0.6558, 0.416], ["C", "4c", 0.2073, 0.7228, 0.2523], ["H", "4c", 0.0394, 0.262, 0.79], ["H", "4c", 0.0486, 0.6302, 0.0889], ["H", "4c", 0.0632, 0.611, 0.4262], ["H", "4c", 0.1146, 0.0504, 0.2709], ["H", "4c", 0.1313, 0.8202, 0.843], ["H", "4c", 0.1644, 0.9888, 0.9761], ["H", "4c", 0.1793, 0.4878, 0.4461], ["H", "4c", 0.2052, 0.8131, 0.8894], ["H", "4c", 0.2198, 0.8896, 0.2573], ["H", "4c", 0.2483, 0.6282, 0.2482], ["O", "4c", 0.0012, 0.2307, 0.2392], ["O", "4c", 0.0381, 0.867, 0.7287], ["O", "4c", 0.1239, 0.3903, 0.8553], ["O", "4c", 0.1936, 0.2734, 0.0975], ["N", "4c", 0.1652, 0.8402, 0.9335], ["F", "4c", 0.1949, 0.7951, 0.5661]]}}, "values": {"formation_energy_eV_per_atom": -0.526, "energy_above_hull_meV_per_atom": 206, "cohesive_energy_eV_per_atom": 4.78, "band_gap_eV": 4.91, "gap_is_direct": false, "least_direct_gap_eV": 5.04, "density_g_per_cm3": 1.66, "volume_Å3_per_atom": 8.48, "magnetic_order": "none", "covalent_groups_of_non_metals_per_formula_unit": {"C8H10FNO4": 1}, "dimensions_of_bonding": 0, "is_polar": true, "nearest_neighbours_Å": {"H–O": 1.0, "H–N": 1.03, "C–H": 1.08, "C–O": 1.22, "C–F": 1.41, "C–N": 1.49}, "neighbours": {"C1 and C6": "2 O at 1.22 to 1.32 Å (124 to 126° apart) and 1 C at 1.48 to 1.55 Å", "C2, C3 and C4": "1 H at 1.08 Å and 3 C at 1.48 to 1.52 Å", "C5": "1 N at 1.49 Å and 3 C (1 at 1.52, 1 at 1.53 and 1 at 1.55 Å)", "C7": "1 H at 1.09 Å, 1 F at 1.41 Å and 2 C at 1.50 and 1.53 Å", "C8": "2 H at 1.08 and 1.09 Å (108° apart) and 2 C at 1.53 Å (C–C–C 105°)", "H1": "1 O at 1.00 Å, facing 1 O at 1.68 Å (O–H···O 167°)", "H2, H3, H4, H7, H9 and H10": "1 C at 1.08 to 1.09 Å", "H5 and H8": "1 N at 1.03 Å, facing 1 O at 1.78 to 1.94 Å (N–H···O 147 to 161°)", "H6": "1 N at 1.05 Å, facing 1 O at 1.70 Å (N–H···O 170°)", "O1": "1 H at 1.00 Å and 1 C at 1.32 Å", "O2, O3 and O4": "1 C at 1.22 to 1.26 Å", "N": "3 H (2 at 1.03 and 1 at 1.05 Å) and 1 C at 1.49 Å", "F": "1 C at 1.41 Å"}, "lowest_mixture_of_other_formulas": [{"formula": "H2O", "space_group": "R-3", "share_of_atoms": 0.312, "formation_energy_eV_per_atom": -1.067, "structure_is_from": "the Materials Project"}, {"formula": "C", "share_of_atoms": 0.312}, {"formula": "NH4HCO3", "space_group": "Pccn", "share_of_atoms": 0.208, "formation_energy_eV_per_atom": -0.965, "structure_is_from": "the Materials Project"}, {"formula": "NH4HF2", "space_group": "Pmna", "share_of_atoms": 0.167, "formation_energy_eV_per_atom": -1.183, "structure_is_from": "the Materials Project"}], "energy_above_that_mixture_meV_per_atom": 206}, "measured": ["Measured at 150 K: a = 20.065 Å, b = 5.741 Å, c = 7.394 Å and β = 96.04° (Journal of the American Chemical Society, 2004; COD 4112453). The relaxed volume is 3.9% smaller. In the measured cell, the relaxed fractional coordinates put every atom but H within 0.08 Å of its measured place, and every H within 0.22 Å. A measured place of H is often rough, above all where it was found with X-rays, which hardly see H and put it too near the atom that it is bonded to.", "Measured: volume 8.82 Å³/atom (150 K, diffraction)."], "notes_on_the_results": {"notes": ["DFT reaches this structure both by itself and after a learned potential has taken the relaxation's first steps. No distortion of lower symmetry was looked for, except any that an order of spins or orbitals brings, so the crystal may be unstable against one.", "The strongest bonds, judged by their lengths, form separate C₈H₁₀O₄NF groups, and the shortest contact between those is H–O at 1.68 Å. Between atoms other than H it is O–O at 2.66 Å.", "No moments survive from a start with parallel spins.", "The band gap is indirect, from the zone-boundary point k = (0.5, 0.5, 0) to the zone-boundary point k = (1, 0, 0). The least direct gap lies at the zone-boundary point k = (0.5, 0.5, 0). Here k is in the reciprocal axes of the conventional cell."]}, "run_times": {"relaxation_and_ground_state": ["The learned potential PET-MAD, first guess at the structure, which DFT may not use (48 atoms): 35 s on 4 vCPUs (AMD EPYC).", "r²SCAN+rVV10 single point, 2 runs (48 atoms, 25 k-points, spin-polarised): 12 s each on 16 vCPUs (AMD EPYC).", "r²SCAN+rVV10 relaxation, 4 runs (48 atoms): from 15 s (15 k-points, 10 steps) to 29 s (25 k-points, 13 steps) on 16 vCPUs (AMD EPYC), summing to 84 s.", "r²SCAN+rVV10 single point with band energies, 2 runs (48 atoms, 24 k-points): 20 s (bands at 45 k-points) and 23 s (bands at 64 k-points) on 16 vCPUs (AMD EPYC).", "Together these used 43 vCPU-minutes."]}}